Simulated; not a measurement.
{"series": "Responses to fields and strains: Fluorite oxides with 2 Nd on cation sites and 1 anion vacancy, in a cell of 32 formula units, stress-free", "what_changes": "the host", "about": "These values are gathered from the members' own records, and the series may have further members that aren't given here. A pair of members is compared in the methods that have both. The methods disagree on it if two put it in opposite orders, each by more than any stated margin, and it's otherwise too close to tell if one is within that margin. Signs are counted likewise. A percentage is null where the mean size is within the margin. Agreement between methods doesn't show that they're right.", "quantities": [{"quantity": "the polar phase's mean static permittivity", "methods_and_checks": ["DFT, for one domain at 0 K, from structures that the learned potential PET-MAD proposed. Each functional has its own relaxations. Against measurements, the static permittivity of stress-free cells in r²SCAN+rVV10 had errors of −31 to +145% (8 values) in HfO2 and its alloys and −11 to +27% (6 values) in ZrO2 and its alloys."], "members": [{"member": "HfO2", "r²SCAN+rVV10": 21.6, "r²SCAN": 22.4, "PBEsol": 22.9, "LDA": 21.7, "HSE06": 21.6}, {"member": "ZrO2", "r²SCAN+rVV10": 25.8, "r²SCAN": 26.7, "PBEsol": 27.2, "LDA": 25.5, "HSE06": 25.7}], "agreement": {"margin": 0.3, "all methods": {"on_each_member's_sign": {"agree": 2, "disagree": 0}, "on_each_pair's_order": {"agree": 1, "disagree": 0}}, "r²SCAN against r²SCAN+rVV10": {"on_each_member's_sign": {"agree": 2, "disagree": 0}, "on_each_pair's_order": {"agree": 1, "disagree": 0}, "mean_difference": 0.85, "mean_absolute_difference_as_percent_of_the_mean_size": 3.6, "mean_absolute_difference_in_changes_between_members_as_percent_of_their_mean_size": 2.4}, "PBEsol against r²SCAN+rVV10": {"on_each_member's_sign": {"agree": 2, "disagree": 0}, "on_each_pair's_order": {"agree": 1, "disagree": 0}, "mean_difference": 1.35, "mean_absolute_difference_as_percent_of_the_mean_size": 5.7, "mean_absolute_difference_in_changes_between_members_as_percent_of_their_mean_size": 2.4}, "LDA against r²SCAN+rVV10": {"on_each_member's_sign": {"agree": 2, "disagree": 0}, "on_each_pair's_order": {"agree": 1, "disagree": 0}, "mean_difference": -0.1, "mean_absolute_difference_as_percent_of_the_mean_size": 0.8, "mean_absolute_difference_in_changes_between_members_as_percent_of_their_mean_size": 9.5}, "HSE06 against r²SCAN+rVV10": {"on_each_member's_sign": {"agree": 2, "disagree": 0}, "on_each_pair's_order": {"agree": 1, "disagree": 0}, "mean_difference": -0.05, "mean_absolute_difference_as_percent_of_the_mean_size": 0.2, "mean_absolute_difference_in_changes_between_members_as_percent_of_their_mean_size": 2.4}}}, {"quantity": "the polar phase's e33, in C/m²", "methods_and_checks": ["DFT, for one domain at 0 K, from structures that the learned potential PET-MAD proposed. Each functional has its own relaxations. Signs are for an axis along the polarisation, as counted from the fluorite structure. This quantity wasn't checked against measurements in HfO2 or ZrO2."], "members": [{"member": "HfO2", "r²SCAN+rVV10": -1.49, "r²SCAN": -1.37, "PBEsol": -1.42, "LDA": -1.57, "HSE06": -1.37}, {"member": "ZrO2", "r²SCAN+rVV10": -1.73, "r²SCAN": -1.51, "PBEsol": -1.61, "LDA": -1.87, "HSE06": -1.41}], "agreement": {"margin": 0.015, "all methods": {"on_each_member's_sign": {"agree": 2, "disagree": 0}, "on_each_pair's_order": {"agree": 1, "disagree": 0}}, "r²SCAN against r²SCAN+rVV10": {"on_each_member's_sign": {"agree": 2, "disagree": 0}, "on_each_pair's_order": {"agree": 1, "disagree": 0}, "mean_difference": 0.17, "mean_absolute_difference_as_percent_of_the_mean_size": 10.6, "mean_absolute_difference_in_changes_between_members_as_percent_of_their_mean_size": 41.7}, "PBEsol against r²SCAN+rVV10": {"on_each_member's_sign": {"agree": 2, "disagree": 0}, "on_each_pair's_order": {"agree": 1, "disagree": 0}, "mean_difference": 0.095, "mean_absolute_difference_as_percent_of_the_mean_size": 5.9, "mean_absolute_difference_in_changes_between_members_as_percent_of_their_mean_size": 20.8}, "LDA against r²SCAN+rVV10": {"on_each_member's_sign": {"agree": 2, "disagree": 0}, "on_each_pair's_order": {"agree": 1, "disagree": 0}, "mean_difference": -0.11, "mean_absolute_difference_as_percent_of_the_mean_size": 6.8, "mean_absolute_difference_in_changes_between_members_as_percent_of_their_mean_size": 25.0}, "HSE06 against r²SCAN+rVV10": {"on_each_member's_sign": {"agree": 2, "disagree": 0}, "on_each_pair's_order": {"agree": 1, "disagree": 0}, "mean_difference": 0.22, "mean_absolute_difference_as_percent_of_the_mean_size": 13.7, "mean_absolute_difference_in_changes_between_members_as_percent_of_their_mean_size": 83.3}}}, {"quantity": "the polar phase's d33 with its plane clamped, in pm/V", "methods_and_checks": ["DFT, for one domain at 0 K, from structures that the learned potential PET-MAD proposed. Each functional has its own relaxations. Signs are for an axis along the polarisation, as counted from the fluorite structure. This quantity wasn't checked against measurements in HfO2 or ZrO2."], "members": [{"member": "HfO2", "r²SCAN+rVV10": -4.0, "r²SCAN": -3.64, "PBEsol": -3.96, "LDA": -4.22, "HSE06": -3.57}, {"member": "ZrO2", "r²SCAN+rVV10": -4.98, "r²SCAN": -4.29, "PBEsol": -4.73, "LDA": -5.34, "HSE06": -3.82}], "agreement": {"margin": 0.05, "all methods": {"on_each_member's_sign": {"agree": 2, "disagree": 0}, "on_each_pair's_order": {"agree": 1, "disagree": 0}}, "r²SCAN against r²SCAN+rVV10": {"on_each_member's_sign": {"agree": 2, "disagree": 0}, "on_each_pair's_order": {"agree": 1, "disagree": 0}, "mean_difference": 0.525, "mean_absolute_difference_as_percent_of_the_mean_size": 11.7, "mean_absolute_difference_in_changes_between_members_as_percent_of_their_mean_size": 33.7}, "PBEsol against r²SCAN+rVV10": {"on_each_member's_sign": {"agree": 2, "disagree": 0}, "on_each_pair's_order": {"agree": 1, "disagree": 0}, "mean_difference": 0.145, "mean_absolute_difference_as_percent_of_the_mean_size": 3.2, "mean_absolute_difference_in_changes_between_members_as_percent_of_their_mean_size": 21.4}, "LDA against r²SCAN+rVV10": {"on_each_member's_sign": {"agree": 2, "disagree": 0}, "on_each_pair's_order": {"agree": 1, "disagree": 0}, "mean_difference": -0.29, "mean_absolute_difference_as_percent_of_the_mean_size": 6.5, "mean_absolute_difference_in_changes_between_members_as_percent_of_their_mean_size": 14.3}, "HSE06 against r²SCAN+rVV10": {"on_each_member's_sign": {"agree": 2, "disagree": 0}, "on_each_pair's_order": {"agree": 1, "disagree": 0}, "mean_difference": 0.795, "mean_absolute_difference_as_percent_of_the_mean_size": 17.7, "mean_absolute_difference_in_changes_between_members_as_percent_of_their_mean_size": 74.5}}}, {"quantity": "the tetragonal phase's mean static permittivity", "methods_and_checks": ["DFT, for one domain at 0 K, from structures that the learned potential PET-MAD proposed. Each functional has its own relaxations. Against measurements, the static permittivity of stress-free cells in r²SCAN+rVV10 had errors of −31 to +145% (8 values) in HfO2 and its alloys and −11 to +27% (6 values) in ZrO2 and its alloys."], "members": [{"member": "HfO2", "note": "In every method the tetragonal cell has distorted with the cell's own period, and only 50% of the Hf and Zr that could have eight bonds keep them. That can halve its permittivity.", "r²SCAN+rVV10": 37.5, "r²SCAN": 45.5, "PBEsol": 40.5, "LDA": 35.4, "HSE06": 37.7}, {"member": "ZrO2", "note": "Its own record lists a doubt. In r²SCAN+rVV10 the tetragonal cell would deform if it were wholly free, so its permittivity is only that of a held cell. The other methods weren't tested for that.", "PBEsol": 46.2, "LDA": 37.2, "HSE06": 45.2}]}, {"quantity": "the monoclinic phase's mean static permittivity", "methods_and_checks": ["DFT, for one domain at 0 K, from structures that the learned potential PET-MAD proposed. Each functional has its own relaxations. Against measurements, the static permittivity of stress-free cells in r²SCAN+rVV10 had errors of −31 to +145% (8 values) in HfO2 and its alloys and −11 to +27% (6 values) in ZrO2 and its alloys."], "members": [{"member": "HfO2", "r²SCAN+rVV10": 17.7, "r²SCAN": 18.1, "PBEsol": 18.6, "LDA": 17.8, "HSE06": 17.4}, {"member": "ZrO2", "r²SCAN+rVV10": 20.2, "r²SCAN": 20.6, "PBEsol": 21.0, "LDA": 19.7, "HSE06": 19.8}], "agreement": {"margin": 0.2, "all methods": {"on_each_member's_sign": {"agree": 2, "disagree": 0}, "on_each_pair's_order": {"agree": 1, "disagree": 0}}, "r²SCAN against r²SCAN+rVV10": {"on_each_member's_sign": {"agree": 2, "disagree": 0}, "on_each_pair's_order": {"agree": 1, "disagree": 0}, "mean_difference": 0.4, "mean_absolute_difference_as_percent_of_the_mean_size": 2.1, "mean_absolute_difference_in_changes_between_members_as_percent_of_their_mean_size": 0.0}, "PBEsol against r²SCAN+rVV10": {"on_each_member's_sign": {"agree": 2, "disagree": 0}, "on_each_pair's_order": {"agree": 1, "disagree": 0}, "mean_difference": 0.85, "mean_absolute_difference_as_percent_of_the_mean_size": 4.5, "mean_absolute_difference_in_changes_between_members_as_percent_of_their_mean_size": 4.0}, "LDA against r²SCAN+rVV10": {"on_each_member's_sign": {"agree": 2, "disagree": 0}, "on_each_pair's_order": {"agree": 1, "disagree": 0}, "mean_difference": -0.2, "mean_absolute_difference_as_percent_of_the_mean_size": 1.6, "mean_absolute_difference_in_changes_between_members_as_percent_of_their_mean_size": 24.0}, "HSE06 against r²SCAN+rVV10": {"on_each_member's_sign": {"agree": 2, "disagree": 0}, "on_each_pair's_order": {"agree": 1, "disagree": 0}, "mean_difference": -0.35, "mean_absolute_difference_as_percent_of_the_mean_size": 1.8, "mean_absolute_difference_in_changes_between_members_as_percent_of_their_mean_size": 4.0}}}]}